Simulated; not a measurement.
{"formula": "MgNi2O3", "space_group": "Immm", "property": "surface energy and band edges", "of": {"face": "(0 1 0)", "termination": "MgNi2O3, with MgNi2O3 at 2.09 Å beneath it as cut"}, "method": {"name": "r²SCAN+U (U = 2.4 eV on Ni) on a slab, with HSE06 for the band edges that are marked so", "program": "dft", "known_error": "Magnets with a gap are untested, and on ten faces of other crystals ionisation energies were on average 0.8 eV too low in r²SCAN and 0.4 eV off in HSE06, and up to 1.7 and 1.1 too low. No slab in those tests had a U."}, "notes": ["The slab was started in the crystal's magnetic order, and no other was tried at the face.", "The band edges are the crystal's own, and leave out the face's states in the gap.", "The moments are sizes, for each element's outermost atoms, however deep those lie. Each is within a sphere whose radius is about 0.4 of its atom's shortest bond, so a change in that bond at the face changes the value by that alone.", "The cut breaks 15.2 Ni–O (2.09 Å) and 7.6 Mg–O (2.09 Å) bonds per nm², for the two new faces together.", "With a U, the d or f electrons at a face may have several states, and no other was sought.", "The slab is bare and stoichiometric. A learned potential (PET-OMat) chose its cut and starting positions, from which r²SCAN+U relaxed it, with its middle held. A reconstruction may have been missed.", "The remaining notes are on the crystal's structure and ground state.", "In our tests on oxides of divalent Mn or Ni, the gap in r²SCAN with a U was mostly too narrow, by up to 1.8 eV.", "r²SCAN+U can choose the wrong magnetic order, or give one to a crystal that really has none."], "structure": {"cell": {"a": 2.97, "b": 4.188, "c": 8.854}, "sites": [["Mg", "2a", 0, 0, 0], ["Ni", "4i", 0, 0, 0.3326], ["O", "2d", 0.5, 0, 0.5], ["O", "4j", 0.5, 0, 0.166]], "relaxed_in": "r²SCAN+U (U = 2.4 eV on Ni)", "starting_structure": "a calculated one from the Open Quantum Materials Database", "slab": {"atoms": 96, "thickness_A": 16.8, "surface_cell": {"a": 2.97, "b": 17.71, "gamma": 90.0}}}, "values": {"surface_energy_J_per_m2": 1.13, "ionisation_energy_eV": 5.25, "electron_affinity_eV": 1.53, "ionisation_energy_hse06_eV": 5.75, "electron_affinity_hse06_eV": 0.89, "gap_at_face_eV": 3.16, "empty_surface_states_below_conduction_bottom_eV": 0.56, "tensile_surface_stress_averaged_over_directions_N_per_m": 3.5, "outer_atoms_move_out_from_slab_middle_A": {"O": 0.0, "Ni": -0.03, "Mg": -0.06}, "moment_within_spheres_of_topmost_atoms_μB": {"Ni": 1.66}, "their_moment_within_spheres_in_the_crystal_μB": {"Ni": 1.67}}, "ground_state": {"method": "r²SCAN+U", "program": "dft", "energy_above_hull_meV_per_atom": 3, "magnetic_order": "antiferromagnetic"}, "run_times": {"this_property": ["The learned potential PET-OMat, first guess at the structure, which DFT may not use (12 atoms): 10 s on 4 vCPUs (AMD EPYC).", "The learned potential PET-OMat, screening and relaxations of candidate slabs, 3 runs (at most 96 atoms): from 23 s (1 face) to 2.4 min (14 faces) on 16 vCPUs, summing to 3.5 min.", "r²SCAN+U relaxation in a fixed cell, 6 runs (spin-polarised, cell with vacuum): from 30 s to 58 s (both of those: 60 atoms, 6 k-points, 4 steps) on 16 vCPUs, summing to 4.3 min.", "r²SCAN+U single point, 2 runs (spin-polarised): 13 s (12 atoms, 108 k-points) and 3.7 min (60 atoms, 14 k-points, cell with vacuum) on 4 vCPUs.", "r²SCAN+U single point, 8 runs (spin-polarised, cell with vacuum): from 15 s (60 atoms, 5 k-points) to 87 s (96 atoms, 14 k-points) on 16 vCPUs, summing to 5.3 min.", "r²SCAN+U single point, 2 runs (12 atoms, spin-polarised): 16 s (144 k-points) and 37 s (168 k-points) on 4 vCPUs (Intel Xeon).", "r²SCAN+U single point with band energies, 3 runs (spin-polarised, cell with vacuum): from 97 s (72 atoms, 12 k-points, bands at 29 k-points) to 3.0 min (96 atoms, 14 k-points, bands at 27 k-points) on 16 vCPUs (AMD EPYC), summing to 6.7 min.", "r²SCAN+U single point with band energies, 2 runs (12 atoms, bands at 1 k-point, spin-polarised): 9 s (54 k-points) and 12 s (100 k-points) on 4 vCPUs (AMD EPYC).", "HSE06 single point with band energies (12 atoms, 54 k-points, bands at 7 k-points, spin-polarised): 16 s on 16 vCPUs (AMD EPYC).", "HSE06 single point, 3 runs (spin-polarised, cell with vacuum): from 2.1 min (60 atoms, 4 k-points) to 2.9 min (60 atoms, 5 k-points) on 16 vCPUs (AMD EPYC), summing to 7.6 min.", "Together these used 7.8 vCPU-hours.", "These runs were for 3 cuts of its faces together."]}}